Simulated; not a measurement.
{"formula": "SrTa2O6", "space_group": "C2/m", "property": "refractive index and optical absorption", "method": {"name": "r²SCAN by independent particles, moved to HSE06's gap, without excitons, local fields, phonons or spin–orbit coupling", "program": "dft", "known_error": "In our tests on 54 crystals with direct gaps over 1.2 eV, it missed the refractive index measured below the gap by 3% on average, while Abbe numbers were about a quarter too high, and absorption near the edge was often only half the measured."}, "notes": ["The onsets share the error of HSE06's gap. In our tests on 35 oxides of early transition metals to which it gave over 4 eV, HSE06's gap was always wider than the measured one, mostly an edge of absorption, by 1.0 eV on average.", "Coordinates of k are in the reciprocal axes of the conventional cell.", "The remaining notes are on the crystal's structure and ground state.", "In a wide-gap oxide of Ti, V, Nb, Ta, Mo or W, the gap in r²SCAN is typically 0 to 15% below the measured edge of absorption, by our tests."], "structure": {"cell": {"a": 9.982, "b": 3.864, "c": 7.558, "beta": 114.86}, "sites": [["Sr", "2a", 0, 0, 0], ["Ta", "4i", 0.1762, 0, 0.6171], ["O", "4i", 0.0129, 0, 0.6752], ["O", "4i", 0.3005, 0, 0.4363], ["O", "4i", 0.3258, 0, 0.8604]], "relaxed_in": "r²SCAN", "starting_structure": "a calculated one from the Alexandria database"}, "values": {"refractive_index_at_long_wavelengths": 1.9, "electronic_permittivity": 3.62, "refractive_index_at_589_nm": 1.93, "refractive_index_at_589_nm_by_polarisation": {"along b": 1.88, "at 12° from c": 1.9, "at 37° from a": 2.02}, "birefringence_at_long_wavelengths": 0.131, "birefringence_at_589_nm": 0.139, "abbe_number": 41, "onset_of_direct_absorption_at_1_per_μm_eV": 6.2, "onset_above_band_gap_eV": 0.39, "onset_of_direct_absorption_at_10_per_μm_eV": 6.6, "direct_absorption_at_589_nm_per_μm": 0, "efficiency_of_an_ideal_solar_cell_0.5_μm_thick_by_direct_absorption_percent": 0.0}, "ground_state": {"method": "r²SCAN", "program": "dft", "energy_above_hull_meV_per_atom": 54, "magnetic_order": "none"}, "notes_on_the_results": {"notes": ["Every transition is moved up by 1.11 eV, which makes the least direct gap 5.80 eV, as in HSE06. That is also its band gap.", "The transition across r²SCAN's least direct gap, at the zone-boundary point k = (1, 0, 0), is weak: its Kane energy 2|p|²/m is 0.14 eV, as a mean over polarisations. The first transition at that point whose mean Kane energy is 1 eV or more lies 0.99 eV higher.", "Direct absorption that is under 1 per μm, but can still matter in a thick piece, begins at the least direct gap of 5.80 eV.", "Some polarisation reaches 1 per μm at 6.12 eV, and at 6.33 eV all of them do, a spread of 0.21 eV. The first polarisation lies along b and the last at 28° from c, 90° apart.", "Up to 13 eV, the mean ε₂, smoothed, has peaks of 6.2 at 7.1 eV, 6.6 at 7.8 eV, 4.2 at 9.9 eV and 4.3 at 12.0 eV.", "The remaining notes are on the crystal's structure and ground state.", "The crystal lies 54 meV per atom above another structure of this formula, a measured one (COD 1534928) in space group Pnma."]}, "run_times": {"this_property": ["HSE06 single point with band energies (9 atoms, 36 k-points, bands at 7 k-points): 10 s on 16 vCPUs (AMD EPYC).", "r²SCAN single point with independent-particle optics, 2 runs (9 atoms, 120 k-points): 11 s (1 k-point for the optics, 34 empty bands) and 4.2 min (44 empty bands) on 4 vCPUs (AMD EPYC).", "Together these used 20 vCPU-minutes."]}}